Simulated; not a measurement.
{"formula": "Y5AgSn3", "space_group": "P6_3/mcm", "property": "Mössbauer parameters", "of": {"nucleus": "119Sn"}, "method": {"name": "r²SCAN", "program": "dft", "known_error": "These runs use the DFT code's usual PAW data, as the ground state did."}, "notes": ["The parameters are for atoms at rest. Velocities are for the γ ray of 23.87 keV. The splitting has the sign of eQVzz, for the excited level's tabulated quadrupole moment Q of −132 mb (Stone, IAEA, INDC(NDS)-0833, 2021).", "The hyperfine field rests on the calculated magnetic order, leaves out its orbital and dipolar parts, and isn't given as a value. At Sb in Pd₂MnSb it was 15% too large (Phys. Rev. C 13, OSTI 7362589).", "The isomer shift is against CaSnO₃ or SnO₂, from the density at the nucleus by a straight line that is fitted to the measured shifts of 27 sites. How well it ranks similar crystals hasn't been tested.", "Spin–orbit coupling is left out, which can move the gradients at and beside Sn. In our tests it moved some heavy elements' by next to nothing, and Bi's in Bi₂Se₃ by over half.", "The gradients are those of the magnetic state, whose order, uneven filling of the orbitals or slight distortion can give a site a gradient or an asymmetry that the structure's symmetry forbids."], "caution": "The crystal's structure or ground state is in some doubt; see the notes after the results.", "structure": {"cell": {"a": 9.177, "c": 6.637}, "sites": [["Y", "4d", "1/3", "2/3", 0], ["Y", "6g", 0.2717, 0, 0.25], ["Ag", "2b", 0, 0, 0], ["Sn", "6g", 0.6173, 0, 0.25]], "relaxed_in": "r²SCAN", "starting_structure": "a guess, made by putting other elements into another crystal's structure, and relaxing or resizing it with learned potentials"}, "values": {"sites": {"Sn": {"isomer_shift_mm_per_s": 1.79, "quadrupole_splitting_mm_per_s": -0.75, "Vzz_1e21_V_per_m2": 8.99, "asymmetry": 0.09, "Vzz_axis": "along c", "contact_hyperfine_field_T": null}}}, "ground_state": {"method": "r²SCAN", "program": "dft", "energy_above_hull_meV_per_atom": 18, "magnetic_order": "ferromagnetic", "kind_of_order_is_decided_in_this_method": false}, "notes_on_the_results": {"notes": ["At Sn the calculation gives a contact hyperfine field of −11.7 T, counted as positive along the crystal's net spin moment.", "By Löwdin's projections in the DFT code, Sn's valence shell holds 1.37 s and 3.32 p electrons, of which the p orbital along the axis of Vzz holds 1.05 electrons, and the two across it 1.13 each on average. These counts move charge from anions to cations, so they compare only between sites with like neighbours, and to about 0.03 electron. In our tests an imbalance of under 0.2 electron followed the gradient poorly. In a few test crystals an s electron was worth about +3.6 mm/s of shift, and a p electron −0.4.", "The remaining notes are on the crystal's structure and ground state.", "The magnetic order is undecided, since the lowest states are too close to rank with confidence. DFT often gives a metal weak moments that the real one lacks, so this one's may not be real."]}, "run_times": {"this_property": ["r²SCAN single point with electric field gradients (18 atoms, 490 k-points, spin-polarised): 94 s on 16 vCPUs (Intel Xeon).", "r²SCAN single point with electric field gradients on a coarser k-mesh as a check (18 atoms, 288 k-points, spin-polarised): 5.3 min on 4 vCPUs (Intel Xeon).", "r²SCAN single point, 2 runs (18 atoms, 288 k-points, spin-polarised): 59 s to 2.6 min each on 16 vCPUs (AMD EPYC).", "Together these used 1.7 vCPU-hours."]}}